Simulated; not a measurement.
{"step": "SiCl3CH3* → SiCl2CH3* + Cl*", "face": "CoSi(100)", "about": "Part of a network of reactions for the thermal atomic layer deposition of CoSi on itself. The slab was cut from the crystal at rev-vdW-DF2's lattice (a = 4.419 Å), and is 7.5 Å thick, with its lowest 50% of atoms held and Co and Si outermost. In rev-vdW-DF2 it had the lowest surface energy, by only 1 to 3%, of 29 endings of 6 low-index faces that aren't polar, each in its smallest cell, at chemical potentials midway between those of the film's equilibria with its two neighbouring solids. In rev-vdW-DF2's tests of this slab with Cl, CO and an adatom, a finer k-mesh than the energies' moved an energy of adsorption by up to 0.008 eV (0.5%), a wider cell (where the site was the same) by 0.005 eV (0.3%), and more held layers by 0.01 eV (0.7%), where the percentages are of those energies' mean size. The clean slab has no moment in rev-vdW-DF2, but r²SCAN+rVV10 has a magnetic state that is 20 meV an atom lower, which isn't used.", "method": "Plane-wave PAW DFT in our DFT code. rev-vdW-DF2 made the structures and vibrations, from starts that learned potentials proposed, and r²SCAN+rVV10, optB88-vdW and RPBE are single points on those structures. optB88-vdW is close kin to rev-vdW-DF2, so their agreement shows little, and RPBE has no dispersion, so it binds large fragments too weakly. A star marks what is adsorbed. Each fragment is alone in its cell on a clean face, where a film that grows is crowded and rough. Energies are electronic, with no zero-point energy unless they say so. The slab is Co48Si48, with its lowest 48 atoms held, in a cell of 1.17 nm² by 25 Å, with a dipole correction. Its k-mesh is 2×2 shifted for structures and 3×3 for energies, which are extrapolated from a Gaussian smearing of 0.2 eV. Each energy had a search for lower electronic states. rev-vdW-DF2's also tested for a magnet, and the other methods have spin only where it found one. Wavenumbers are with the slab held still, so by the reduced mass the stretch of a bond to one of its atoms is too low, by up to about half where that atom is much the lighter. Reactants and products are each at their lowest found, and apart, from runs that aren't among those timed here. For a metal complex that any cycle doses, a whole silane, H2, O2, O3 and N2O, that is only among the forms in which it lands from the gas. Free molecules and solids were relaxed in rev-vdW-DF2 too, in cells and meshes of their own, and each method has one cutoff for them and the slab. Atoms count as bonded within 1.22 times the sum of their covalent radii plus 0.1 Å, and hollows of different stacking aren't told apart.", "search": "The learned potential PET-MAD began 18 scans and 40 guesses with the bonds half made, and refined the lowest. Another learned potential climbed from 32 copies of the lowest tops. DFT tried 2 of the lowest paths, and a lower one may exist. Moves between sites and conformers are taken to be faster than the step. One calculator jumped between all these structures, which is the likely cause of any warning on its trajectory's energy.", "known_errors": ["Against 15 barriers of small molecules on Ru, Rh, Ir and NiAl, derived from measurements (three are those of functionals that match molecular beams, one of them RPBE), the mean absolute error was 0.41 eV (46% of the mean size) in rev-vdW-DF2, 0.50 (55%) in r²SCAN+rVV10, 0.35 (39%) in optB88-vdW and 0.16 (18%) in RPBE. On average rev-vdW-DF2 put the 7 from the gas 0.56 eV (77%) too low, the 5 splittings on the surface 0.29 eV (31%) too low and the 3 recombinations 0.28 eV (22%) too high. In rev-vdW-DF2, 29 differences between them of over 0.2 eV (0.87 on average) were 58% off, and 86% had the right sign. So rev-vdW-DF2 missed our pass mark (0.2 eV and 25%, with differences under 50% off and 85% right in sign). RPBE met it. Trends between faces are barely tested. No measured case had a halogen, a precursor or a large ligand, or was on Mo or a silicide.", "A random 162 steps were searched again on PET-MAD alone, about three times as hard and from another seed. In rev-vdW-DF2 its top was over 0.1 eV lower (about 14% of a typical barrier) in 24, and that much higher in 11. Only 10 of the lower ones were converged saddles that lead to the products, and those were at most 0.5 eV lower.", "As a test of the program alone, VASP made r²SCAN+rVV10 single points on the same structures for 1099 steps of smaller fragments without spin. Its barriers differed from our DFT code's by a mean 0.004 eV (0.6% of their mean size), and by at most 0.03."], "outcome": "The top is a saddle that was converged on DFT's forces, with a negative curvature along its mode. DFT relaxations from its two sides gave the structures before and after it. Those could stop at 0.05 eV/Å, so either may be a shelf and no true minimum. It's the highest point of a path of several stages, not all of which DFT followed. The reactants are still whole on both sides of this saddle, so it only changes how they're bound. A further search went on from there towards the products, and its top lies 0.58 eV lower in rev-vdW-DF2.", "top_above_the_reactants_eV": {"rev-vdW-DF2": 0.31, "r²SCAN+rVV10": 0.35, "optB88-vdW": 0.37, "RPBE": 0.59, "range": "0.28 eV, 69% of their mean size (0.06 eV without RPBE)"}, "top_above_the_free_molecule_eV": {"rev-vdW-DF2": -0.39, "r²SCAN+rVV10": -0.46, "optB88-vdW": -0.41, "RPBE": 0.78, "range": "1.24 eV, 243% of their mean size (0.07 eV without RPBE)", "signs": "differ, but only by RPBE's"}, "reaction_energy_eV": {"rev-vdW-DF2": -0.96, "r²SCAN+rVV10": -0.95, "optB88-vdW": -0.89, "RPBE": -0.67, "range": "0.29 eV, 33% of their mean size (0.07 eV without RPBE)", "signs": "agree"}, "rates": {"about": "By transition-state theory, at kT/h over the highest in free energy of the top and the two sides, with no tunnelling, diffusion or count of equivalent paths. Where two fragments meet, a constant is per site, and is to be multiplied by both coverages. The adsorbate's atoms vibrate harmonically on a rigid slab, with imaginary modes and those under 50 cm⁻¹ raised to that, which understates the entropy of what is loosely bound.", "°C": [200, 300, 400], "forward": {"rev-vdW-DF2_zero_point_change_to_the_top_eV": -0.03, "rev-vdW-DF2_prefactor_over_the_top_at_300_°C_per_s": "2.1e+12", "log10_rate_constant_per_s": {"rev-vdW-DF2": [9.3, 9.8, 10.2], "r²SCAN+rVV10": [8.9, 9.5, 10.0], "optB88-vdW": [8.7, 9.4, 9.8], "RPBE": [6.3, 7.4, 8.1], "range": [3.0, 2.4, 2.1], "range_without_RPBE": [0.6, 0.4, 0.4]}}, "backward": {"rev-vdW-DF2_zero_point_change_to_the_top_eV": 0.0, "rev-vdW-DF2_prefactor_over_the_top_at_300_°C_per_s": "3.8e+12", "log10_rate_constant_per_s": {"rev-vdW-DF2": [-1.0, 1.4, 3.1], "r²SCAN+rVV10": [-1.3, 1.2, 2.9], "optB88-vdW": [-0.8, 1.5, 3.2], "RPBE": [-0.9, 1.5, 3.1], "range": [0.5, 0.3, 0.3], "range_without_RPBE": [0.5, 0.3, 0.3]}}, "from_the_gas": {"about": "Of an ideal gas that is trapped at every collision, and then either leaves or takes this step, on 15 sites a nm².", "collisions_per_site_and_s_at_10_Pa": [6600.0, 6000.0, 5500.0], "log10_chance_per_collision": {"rev-vdW-DF2": [-0.6, -1.1, -1.4], "r²SCAN+rVV10": [-0.2, -0.6, -0.9], "optB88-vdW": [-0.4, -0.9, -1.2], "RPBE": [-13.0, -11.3, -10.1], "range": [12.8, 10.7, 9.2], "range_without_RPBE": [0.4, 0.5, 0.5]}}}, "in_rev-vdW-DF2": {"apart": {"SiCl3CH3*": "Cl to 1 Co", "SiCl2CH3*": "Si to 1 Co; Cl to 1 Co", "Cl*": "Cl to 1 Co and 1 Si"}, "along_the_path": {"before": {"eV_against_the_top_on_the_structures_mesh": -0.19, "parting_Si5–Cl7_Å": 2.1, "bonded": "Cl to 1 Co (×2)"}, "top": {"eV_against_the_top_on_the_structures_mesh": 0.0, "parting_Si5–Cl7_Å": 2.19, "bonded": "Si to 1 Si; Cl to 1 Co (×2)"}, "after": {"eV_against_the_top_on_the_structures_mesh": -0.5, "parting_Si5–Cl7_Å": 2.43, "bonded": "Si to 1 Si; Cl to 1 Co (×2)"}}, "at_the_top": {"bonds_to_the_slab_Å": {"Si5–Si(s)": [2.85], "Cl7–Co(s)": [2.33], "Cl8–Co(s)": [2.36]}, "own_bonds_Å": {"C1–H2": 1.1, "C1–H3": 1.1, "C1–H4": 1.1, "C1–Si5": 1.87, "Si5–Cl6": 2.09, "Si5–Cl7": 2.19, "Si5–Cl8": 2.17}, "bader_charge_e": -0.16, "bader_charges_e": {"C1": -0.73, "H2": 0.04, "H3": 0.05, "H4": 0.04, "Si5": 2.48, "Cl6": -0.73, "Cl7": -0.66, "Cl8": -0.67}, "work_function_eV": {"clean": 4.79, "with_it": 4.83}, "d_band_centre_of_the_bonded_atoms_when_clean_eV": -1.05, "largest_move_of_a_slab_atom_Å": 0.11, "wavenumbers_cm-1": "76i 37 47 60 85 90 120 155 175 196 228 235 310 410 456 697 781 781 1226 1377 1385 2936 3019 3032", "structure_Å": "C1 0.00 0.00 3.00; H2 0.31 -0.92 2.49; H3 -0.18 -0.20 4.06; H4 -0.92 0.36 2.52; Si5 1.33 1.30 2.84; Cl6 1.90 1.81 4.78; Cl7 3.30 0.47 2.32; Cl8 0.55 3.27 2.34; Si(s) 1.15 1.06 0.00; Co(s) 3.31 0.04 0.03; Co(s) 0.16 3.19 0.02"}}, "notes": ["SiCl3CH3* is taken as it lands from the gas, with no full bond from its Si to the slab. A form with one may be much lower, and may be the one in which it lands on another face.", "In RPBE the reactant lies above the free molecule at this structure, so that method's rates here mean little."], "run_times": ["a search for a fragment's poses with the learned potential PET-MAD (104 atoms): 836 s on 16 vCPUs (AMD EPYC).", "a search for a step's saddles with the learned potential PET-MAD, 2 runs (104 atoms): 813 to 2,121 s each on 16 vCPUs (AMD EPYC).", "rev-vdW-DF2 search for a saddle and its ends in our DFT code, with the learned potential PET-MAD choosing the steps, 3 runs (104 atoms): 590 to 2,230 s each on 16 vCPUs (AMD EPYC).", "rev-vdW-DF2 relaxation of a slab in our DFT code (96 atoms): 26 s on 16 vCPUs (AMD EPYC).", "rev-vdW-DF2 single point on a slab in our DFT code, with a search for lower electronic states, 3 runs (96 to 104 atoms): 18 to 471 s each on 16 vCPUs (AMD EPYC).", "r²SCAN+rVV10 single point on a slab in our DFT code, with a search for lower electronic states, 2 runs (96 to 104 atoms): 150 to 173 s each on 16 vCPUs (AMD EPYC).", "optB88-vdW single point on a slab in our DFT code, with a search for lower electronic states, 2 runs (96 to 104 atoms): 42 to 69 s each on 16 vCPUs (AMD EPYC).", "RPBE single point on a slab in our DFT code, with a search for lower electronic states, 2 runs (96 to 104 atoms): 36 to 59 s each on 16 vCPUs (AMD EPYC).", "searches for saddles and their ends with a learned potential, and not DFT (104 atoms): 25 s on one shared H100.", "rev-vdW-DF2 force constants of an adsorbate by finite differences in our DFT code, 2 runs (104 atoms): 367 to 610 s each on 16 vCPUs (AMD EPYC)."]}